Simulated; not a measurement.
{"formula": "BiGaTe", "space_group": "Pm", "property": "lattice thermal conductivity", "of": {"temperature_K": 600}, "method": {"name": "the phonons' Boltzmann equation with three-phonon, four-phonon and isotope scattering, and wave-like tunnelling between branches, on forces from r²SCAN+rVV10", "program": "The DFT code, phono3py 4.13 and FourPhonon 1.3, with our own scripts for the force constants", "known_error": "In our test of r²SCAN+rVV10 near 300 K on 14 crystals of layers or chains, and none of molecules, it was typically a factor of 1.4 from the measured value, and mostly too high."}, "notes": ["The crystal is taken as perfectly ordered, and any mixing of its elements on one kind of site, as in a solid solution, would usually lower the conductivity, and greatly if their masses differ widely.", "The conductivity is a mean over directions, for the perfect lattice as it is at 0 K, whether or not that survives to this temperature.", "The force constants were fitted to the forces in 244 randomly displaced supercells, with Born charges found by perturbation theory with r²SCAN.", "Across weak bonds the value is the least sure: in three layered crystals, other random supercells moved it by 11 to 24%, and the ratio of the best direction to the worst by up to 37%.", "The strongest bonds set the cubic forces' share, which says little of a loosely held atom.", "The carriers' medians are weighted by the heat that each mode carries, and that of the free path needn't be the product of the other two. These medians follow whichever modes still carry the heat, so more scattering can raise them.", "The carriers' speed along a direction is only its part that way, and the figures that name no direction are of the mean.", "Branches are counted from the lowest at each wavevector.", "The phonons' mesh has 1,881 wavevectors, and a listed mode's share of the heat is that of all its equivalent wavevectors together. The modes nearest Γ also stand for the longer waves that the mesh misses, so their shares, and those of the lowest frequencies, depend on the mesh. The four-phonon rates are sampled at random, so the lifetime and share of a mode that is scattered mostly that way can be far off.", "Tunnelling between branches is in the conductivity, and is left out of the shares of the heat and of the medians.", "An element's sites are numbered in the order in which the structure lists them.", "Wavevectors q are in the reciprocal axes of the conventional cell.", "The vibrations are calculated without spin–orbit coupling, which can shift them with such heavy atoms.", "The remaining notes are on the crystal's structure and ground state.", "The ground state's two gaps alone don't show whether spin–orbit coupling has inverted the bands.", "Without spin–orbit coupling, the gap in r²SCAN+rVV10 of a compound of Pb, Bi or Po can be far wider than the real one, as it is in PbTe and Bi₂Te₃.", "With spin–orbit coupling a gap in r²SCAN+rVV10 is usually too narrow, unless the bands are inverted, so it needn't be nearer the real one than the gap without."], "caution": "Some of these results are doubtful; see the notes after them.", "structure": {"cell": {"a": 6.856, "b": 4.163, "c": 7.632, "beta": 106.73}, "sites": [["Bi", "1a", 0, 0, 0], ["Bi", "1b", 0.3189, 0.5, 0.0157], ["Ga", "1a", 0.0438, 0, 0.3646], ["Ga", "1b", 0.5022, 0.5, 0.3856], ["Te", "1a", 0.4261, 0, 0.5795], ["Te", "1b", 0.9066, 0.5, 0.5156]], "relaxed_in": "r²SCAN+rVV10", "starting_structure": "a calculated one from the Alexandria database"}, "values": {"conductivity_W_per_m_K": 1.2, "conductivity_by_axis_W_per_m_K": {"a": 0.94, "b": 2.3, "c": 0.42}, "principal_conductivities_W_per_m_K": [0.35, 0.95, 2.3], "isotopically_pure_conductivity_W_per_m_K": 1.2, "conductivity_in_100_nm_grains_W_per_m_K": 0.92, "conductivity_by_axis_within_one_100_nm_grain_W_per_m_K": {"a": 0.7, "b": 1.8, "c": 0.3}, "frequency_below_which_heat_is_carried_in_100_nm_grains_cm-1": {"50%": 35, "90%": 79}, "percent_of_heat_by_the_lowest_three_branches_in_100_nm_grains": 55, "lattice_thermal_diffusivity_mm2_per_s": 1.0, "isochoric_heat_capacity_MJ_per_m3_K": 1.18, "heat_carriers": {"median_free_path_nm": 13, "median_speed_km_per_s": 1.2, "median_lifetime_ps": 12, "percent_of_heat_capacity_that_carries_half_the_heat": 2.7}, "heat_carriers_along_the_best_direction": {"median_speed_km_per_s": 1.1, "median_lifetime_ps": 11, "percent_of_heat_capacity_that_carries_half_the_heat": 2.2}, "heat_carriers_along_the_worst_direction": {"median_speed_km_per_s": 0.81, "median_lifetime_ps": 23, "percent_of_heat_capacity_that_carries_half_the_heat": 0.23}, "frequency_below_which_heat_is_carried_cm-1": {"50%": 27, "90%": 73}, "percent_of_heat_by_frequency_cm-1": {"0 to 10": 12, "10 to 20": 25, "20 to 30": 17, "30 to 40": 10, "40 to 50": 7, "50 to 60": 6, "60 to 70": 10, "70 to 80": 6, "80 to 90": 3, "over 90": 4}, "percent_of_heat_by_branch": {"1": 14, "2": 21, "3": 29, "4": 4, "5": 11, "6": 7, "7 to 18": 13}, "modes_that_carry_the_most_heat": [{"branch": 3, "at": "q = (0, 1/19, 0)", "equivalent_wavevectors": 2, "frequency_cm-1": 13, "speed_km_per_s": 3.0, "lifetime_ps": 170, "percent_of_heat": 4.7}, {"branch": 3, "at": "q = (1/11, 1/19, 0)", "equivalent_wavevectors": 4, "frequency_cm-1": 17, "speed_km_per_s": 2.3, "lifetime_ps": 64, "percent_of_heat": 2.0}, {"branch": 2, "at": "q = (1/11, 0, 0)", "equivalent_wavevectors": 2, "frequency_cm-1": 7, "speed_km_per_s": 1.6, "lifetime_ps": 220, "percent_of_heat": 1.9}, {"branch": 3, "at": "q = (0, 1/19, 1/9)", "equivalent_wavevectors": 4, "frequency_cm-1": 15, "speed_km_per_s": 2.5, "lifetime_ps": 38, "percent_of_heat": 1.5}, {"branch": 2, "at": "q = (1/11, 1/19, −1/9)", "equivalent_wavevectors": 4, "frequency_cm-1": 9, "speed_km_per_s": 1.4, "lifetime_ps": 100, "percent_of_heat": 1.3}, {"branch": 2, "at": "q = (1/11, 1/19, 0)", "equivalent_wavevectors": 4, "frequency_cm-1": 10, "speed_km_per_s": 1.5, "lifetime_ps": 89, "percent_of_heat": 1.2}, {"branch": 3, "at": "q = (1/11, 1/19, −1/9)", "equivalent_wavevectors": 4, "frequency_cm-1": 19, "speed_km_per_s": 2.3, "lifetime_ps": 38, "percent_of_heat": 1.2}, {"branch": 3, "at": "q = (1/11, 0, 0)", "equivalent_wavevectors": 2, "frequency_cm-1": 12, "speed_km_per_s": 2.2, "lifetime_ps": 66, "percent_of_heat": 1.1}], "heat_capacity_weighted_anharmonic_linewidth_percent_of_frequency": 2.4, "that_linewidth_without_four_phonon_scattering_percent": 1.4, "cubic_forces_at_classical_thermal_displacements_percent_of_harmonic": 25, "four_phonon_percent_of_heat_carrying_phonons_scattering": 19, "tunnelling_percent_of_conductivity": 3}, "ground_state": {"method": "r²SCAN+rVV10", "program": "dft", "energy_above_hull_meV_per_atom": 50, "magnetic_order": "none"}, "notes_on_the_results": {"notes": ["The direction of the lowest principal value lies 3° from the normal to a and b.", "The conductivity would be 30% higher without four-phonon scattering, and 6% lower in the relaxation-time approximation.", "Our own correction for the longest sound waves, which phono3py's mesh samples poorly, gives 9% of the conductivity.", "The grains' walls are taken to scatter every phonon. The conductivity in grains includes 0.04 W/(m K) of tunnelling, which was calculated again with the walls' scattering added to the modes' widths. The values by axis within one grain include tunnelling.", "Tunnelling isn't calculated again for the mean values without four-phonon scattering and with one isotope of each element, but is held at 0.04 W/(m K).", "By the fitted force constants, the lowest optical mode at Γ is 32 cm⁻¹, with 51% of its kinetic energy on Bi (27% on Bi1 and 25% on Bi2), 30% on Te (23% on Te1) and 19% on Ga; and the lowest mode of the waves that double the cell, at q = (1/2, 0, 0), is 6 cm⁻¹, with 79% of its kinetic energy on Bi (47% on Bi1 and 32% on Bi2) and 14% on Te (12% on Te2). Under 40 cm⁻¹ the fit can be off by tens of cm⁻¹, and can hide a weak instability. A mode can be low because its atoms are heavy, so these shares needn't show which atom is held most loosely.", "In its harmonic spectrum, by frozen waves, a mode at Γ or on the zone's boundary is too soft, beside the calculation's noise, to be sure of its frequency or that it's real."]}, "run_times": {"this_property": ["Drawing of randomly displaced supercells: 2 s on 4 vCPUs (AMD EPYC).", "r²SCAN+rVV10 single point, 108 runs: from 7 s (30 atoms, 2×2×2 k-mesh) to 19 s (30 atoms, 18 k-points) on 16 vCPUs, summing to 20 min.", "r²SCAN+rVV10 single point, 140 runs: from 11 s (18 atoms, 2×2×2 k-mesh) to 29 s (24 atoms, 2×2×2 k-mesh) on 4 vCPUs (AMD EPYC), summing to 46 min.", "r²SCAN DFPT permittivity and Born charges with their ground state (6 atoms, 120 k-points, 462-point k-mesh for the density and further k-points of its own for the field's response): 2.9 min on 16 vCPUs (AMD EPYC).", "phono3py and FourPhonon, phonon Boltzmann transport with three-phonon scattering and randomly sampled four-phonon processes, after a fit of force constants to given forces (6 atoms, 1,881 three-phonon q-points): 9.8 min on 16 vCPUs (AMD EPYC).", "Together these used 12 vCPU-hours."]}}